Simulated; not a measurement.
{"formula": "SrCu2GeSe4", "space_group": "Ama2", "property": "point defect", "of": {"defect": "Cu on Ge's site"}, "method": {"name": "HSE06 supercell at one k-point, with the atoms held where r²SCAN left them after a search in PBEsol, and corrected for its size", "program": "VASP 6.6.1, with our DFT code for the band gap and the permittivities, and pydefect 0.10.1 for the correction"}, "notes": ["Charges from +1 to −3 were calculated, in a supercell of 48 atoms whose images lie 10.8 Å apart. There, at one mean-value k-point, away from Γ, VASP relaxed 17 defect structures with PBEsol, and then, with r²SCAN, the best at each charge that the defect held. A relaxation stops, often at its first step in the second functional, once it is predicted to gain under 4 meV more in the first or 8 meV in the second, and that gain is counted. One that runs out of steps may have up to 50 meV left. The size correction (after Kumagai and Oba) uses a static permittivity of 11.5 to 12.7 by axis.", "Each charge's spin was chosen at a k-point that splits degenerate levels, and in PBEsol unless another came close there, so a higher one may be the true one. Only the nearest neighbours are listed, so longer bonds may be left out.", "The remaining notes are on the crystal's structure and ground state.", "r²SCAN puts Cu's and Ag's filled d levels too high, so such a compound's gap is typically 0.6 to 1.1 eV too narrow, and can close."], "caution": "Some of these results are doubtful; see the notes after them.", "values": {"host_band_gap_eV": 1.7, "stable_charges": [0, -1, -2, -3], "transition_levels": [{"charges": "0/-1", "above_valence_band_eV": 0.27, "below_conduction_band_eV": 1.43}, {"charges": "-1/-2", "above_valence_band_eV": 0.77, "below_conduction_band_eV": 0.93}, {"charges": "-2/-3", "above_valence_band_eV": 1.56, "below_conduction_band_eV": 0.14}]}, "structure": {"cell": {"a": 10.763, "b": 10.816, "c": 6.57}, "sites": [["Sr", "4a", 0, 0, 0], ["Cu", "8c", 0.1301, 0.2189, 0.4054], ["Ge", "4b", 0.25, 0.3536, 0.903], ["Se", "4b", 0.25, 0.0522, 0.2451], ["Se", "4b", 0.25, 0.3934, 0.2587], ["Se", "8c", 0.0765, 0.2471, 0.7589]], "relaxed_in": "r²SCAN", "starting_structure": "a calculated one from the Materials Project"}, "ground_state": {"method": "r²SCAN", "program": "our DFT code", "energy_above_hull_meV_per_atom": 12, "magnetic_order": "none"}, "notes_on_the_results": {"notes": ["VASP then ran HSE06 on six of the defect's structures and on the perfect cell, with the atoms held. Those are the states that were stable in r²SCAN or might become so, with any other spin that lay lowest in PBEsol but that neither of the two could hold, and the hybrid hasn't tested any other charge. The valence-band top is the perfect cell's highest level, moved by r²SCAN's step from its k-point to the true top, and the gap of 1.7 eV is HSE06's by our DFT code.", "As the Fermi level rises through the gap, the defect's charge goes from 0 to −1, then −2, then −3. (0/−1) lies 0.27 eV above the valence-band top and 1.43 eV below the conduction-band bottom. (−1/−2) lies 0.77 eV above the valence-band top and 0.93 eV below the conduction-band bottom. (−2/−3) lies 1.56 eV above the valence-band top and 0.14 eV below the conduction-band bottom. No positive state was found to be stable in the gap (though the crossing (+1/0) lies only 0.02 eV inside the valence band).", "Counting from the valence-band top, the study from r²SCAN's energies, in the same gap, has (0/−1) at 0.65 eV; (−1/−2) at 1.11 eV; (−2/−3) at 1.65 eV.", "At a charge of −3, it has 4 Se at 2.39 to 2.44 Å, where Ge had 4 Se at 2.39 Å. At a charge of −2, with one unpaired electron and 60% of the atoms' spin on one Cu and one Se, it has 4 Se at 2.36 to 2.43 Å, where Ge had 4 Se at 2.39 Å. At a charge of −1, with two unpaired electrons and 57% of the atoms' spin on one Cu and three Se, it has 4 Se at 2.36 to 2.42 Å, where Ge had 4 Se at 2.39 Å. At a charge of 0, with one unpaired electron and 59% of the atoms' spin on four Se and four Cu, it has 4 Se at 2.35 to 2.42 Å, where Ge had 4 Se at 2.39 Å.", "Where Cu has a partly filled d or f shell, its levels are less sure, since its structures and spins come from semilocal functionals, and a hybrid too can misplace such a shell. That near the conduction-band bottom, and at so high a charge, (−2/−3) may not lie in the gap at all, given the error of the correction for the cell's size."], "on_the_method": {"known_error": "This sort of defect wasn't checked systematically, but donors' levels deeper than 0.1 eV were 0.3 eV from measured ones on average, and anion vacancies' 0.5 eV."}}, "run_times": {"this_property": ["Our DFT code, r²SCAN single point (16 atoms, 32 k-points): 11 s on 4 vCPUs (Intel Xeon 6975P-C).", "Our DFT code, HSE06 single point with band energies (16 atoms, 63 k-points, bands at 3 k-points): 6.8 min on 16 vCPUs (Intel Xeon).", "Our DFT code, r²SCAN single point with band energies (16 atoms, 63 k-points, bands at 4 k-points): 29 s on 4 vCPUs (Intel Xeon).", "Our DFT code, r²SCAN DFPT Γ-point phonons, permittivity and Born charges with their ground state (16 atoms, 75 k-points, 320-point k-mesh for the density and further k-points of its own for the field's response): 8.2 min on 16 vCPUs (AMD EPYC).", "pydefect, finite-size charge corrections, 29 runs: 2 to 5 s each on 4 vCPUs, summing to 76 s.", "Its runs, timed or not, include those on the perfect crystal, and the semilocal search for the defect's structures."]}}